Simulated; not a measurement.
{"formula": "VMoC", "space_group": "P3m1", "property": "plasma frequency and Fermi velocity", "method": {"name": "r²SCAN", "program": "The DFT code and BoltzTraP2 26.3.1", "known_error": "In our tests on 28 metals, its plasma frequencies missed the measured ones by 13% in the median and were mostly too high, most of all in the magnets Fe and FeSn, at 1.7 and 2.6 times the measured."}, "notes": ["BoltzTraP2 interpolated the bands from 696 irreducible k-points. The sums over the Fermi surface are at 300 K, without spin–orbit coupling. The plasma frequency is Drude's, unscreened. All electrons are taken to have one mean free path λ, which isn't calculated. Correlations that make electrons heavier are left out."], "structure": {"cell": {"a": 2.97, "c": 4.562}, "sites": [["V", "1a", 0, 0, 0], ["Mo", "1b", "1/3", "2/3", 0.4963], ["C", "1c", "2/3", "1/3", 0.766]], "relaxed_in": "r²SCAN", "starting_structure": "a calculated one from the Alexandria database"}, "values": {"plasma_frequency_eV": 5.24, "rms_fermi_velocity_1e5_m_per_s": 5.08, "resistivity_times_mean_free_path_1e-16_ohm_m2": 9.38, "lowest_plasma_frequency_eV": 4.97, "highest_plasma_frequency_eV": 5.75, "resistivity_times_mean_free_path_along_best_axis_1e-16_ohm_m2": 8.03, "resistivity_times_mean_free_path_along_worst_axis_1e-16_ohm_m2": 10.2}, "ground_state": {"method": "r²SCAN", "program": "dft", "energy_above_hull_meV_per_atom": 72, "magnetic_order": "none"}, "notes_on_the_results": {"notes": ["The plasma frequency is 4.97 eV in the ab plane and 5.75 along c, with a root mean square of 5.24. On their own k-mesh, these sums have 0.47 states per eV and atom at the Fermi level.", "The resistivity times λ is 10.2 × 10⁻¹⁶ Ω m² in the ab plane and 8.03 along c, with a harmonic mean of 9.38."]}, "run_times": {"this_property": ["r²SCAN single point with band energies, 3 runs (3 atoms, 1,521 k-points): from 9 s (bands at 231 k-points) to 11 s (bands at 320 k-points) on 4 vCPUs (AMD EPYC), summing to 31 s.", "BoltzTraP2, band interpolation and Boltzmann transport, 2 runs (3 atoms, 3 bands): 9 s (231 irreducible k-points) and 10 s (696 irreducible k-points) on 4 vCPUs (AMD EPYC).", "Together these used 3.3 vCPU-minutes."]}}